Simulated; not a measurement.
{"material": "Sr3In4Pb", "space_group": "Cmcm (63)", "method": "Plane-wave PAW DFT in our DFT code, on a perfect, fully ordered crystal, which may really be disordered, or stable only at another pressure or temperature. The main method, r²SCAN, relaxed it at 0 K within its space group, and searched its primitive cell for a lower electronic or magnetic state. Its Fermi surface is in r²SCAN, PBEsol, LAK (the meta-GGA of Lebeda, Aschebrock and Kümmel), HSE06 and r²SCAN with spin–orbit coupling, all from that structure and any moments, with no further search. Spin–orbit coupling is left out unless it's named. The interpolated bands were cut into sheets at a row of energies, for a thermal mean at 295 K, and Chambers's formula was summed over the electrons' semiclassical orbits on them, without magnetic breakdown. Except in any section on phonons, the scattering isn't calculated. Every state is assumed to have either the same mean free path λ or the same relaxation time, whose size then cancels from the weak-field Hall coefficient. In r²SCAN with spin–orbit coupling the sheets are the program's coarser ones, since the run with the usual ones failed. The Hall tensors for assumed scattering in r²SCAN with spin–orbit coupling, at 295 K, and any bands' parts of them, come instead from further runs, in which our own code summed the weak-field limit of Chambers's formula over the sheets' triangles, with no orbits. Those sheets were cut at the usual accuracy, though in r²SCAN with spin–orbit coupling without the program's optional refinement.", "definitions": "The Hall tensor R is that of E = (R B) × J, and is negative for electrons. Its mean is a third of its trace. The Hall density is 1/|eR|, from that mean, and counts the carriers only for a single round pocket. ρλ is the resistivity times an equal path, and its mean is that of the mean conductivity. The Hall mobility is the size of the mean R over the mean resistivity, so in an anisotropic metal it mixes directions. It's left out where the anisotropy is extreme, or puts it above the mobility for every choice of axes. The ballistic conductance is per area of the named plane. x lies along a, y in the plane of a and b, and z at right angles to both.", "tests": "Our tests, as shares of a Hall tensor's largest component (or of 0.5e-10 m³/C, if that is more), for assumed scattering: in the main method, finer meshes and sheets moved about 4,000 metals' tensors at 0 K by a median 0.3%, about one in 100 by over 10%, and the worst by 56%. Our own sum over the triangles stands in for the orbits where the usual sheets failed, where ρλ differs over tenfold between directions, or where the tensors at 0 and 295 K lie very far apart. In PBEsol, VASP with BoltzTraP2 repeated 131 cells of up to 8 atoms within a median 2.5% for equal paths and 5% for equal times, though a tenth were over about 20% off, and the worst 73%. The finer settings moved the mean transverse magnetoresistance at 100 T nm by a median 0.3% of itself and up to 20%, where it's over 0.001%. HSE06's k-mesh is twice as coarse as the others', and neither it nor the phonons' meshes were tested.", "lab_check": "Our Hall coefficients missed their lab check, which was fixed beforehand for equal paths. In 15 nonmagnetic compounds at room temperature, two of them silicides and none an aluminide, the main method's differed from the measured ones by a median 59%, with one sign wrong, and 5 of 14 elements' signs were wrong too. For equal times the compounds' differed by 57%, with no sign wrong. With the phonons' own scattering they differed by 39%, with no sign wrong, in the 14 that gave a value. Most of the measurements are of films or were read off figures, and three doubtful ones were left out. Other studies of three of our worst misses, which we looked for only afterwards, differ from those used by up to tenfold and lie nearer to ours, so these figures may overstate our errors up to twofold.", "doubts": ["Some of these results are doubtful; see the notes after them."], "with_the_phonons'_scattering": "Its phonons weren't calculated, so its stability is unchecked too.", "Hall_coefficient_at_295_K_for_assumed_scattering_1e-10_m3_C": {"r²SCAN": {"equal_mean_free_paths": {"field along a": -38.4, "field along b": -4.98, "field along c": 31.5, "mean": -3.96}, "equal_relaxation_times": {"field along a": -22.4, "field along b": 30.2, "field along c": 69.4, "mean": 25.7}}, "PBEsol": {"equal_mean_free_paths": {"field along a": -42.6, "field along b": 8.04, "field along c": 20.8, "mean": -4.57}, "equal_relaxation_times": {"field along a": -21.3, "field along b": 22.8, "field along c": 48.6, "mean": 16.7}}, "LAK": {"equal_mean_free_paths": {"field along a": -42.8, "field along b": -15.4, "field along c": 33.0, "mean": -8.4}, "equal_relaxation_times": {"field along a": -18.8, "field along b": 19.7, "field along c": 72.9, "mean": 24.6}}, "HSE06": {"equal_mean_free_paths": {"field along a": -36.6, "field along b": -14.6, "field along c": 37.0, "mean": -4.77}, "equal_relaxation_times": {"field along a": -17.5, "field along b": 20.7, "field along c": 72.5, "mean": 25.2}}, "r²SCAN with spin–orbit coupling": {"equal_mean_free_paths": {"field along a": -46.9, "field along b": -14.0, "field along c": 31.7, "mean": -9.73}, "equal_relaxation_times": {"field along a": -30.3, "field along b": 4.17, "field along c": 73.4, "mean": 15.7}}}, "its_mean_for_equal_paths": {"sign": "All 5 methods with a value have it negative, though they share that assumption.", "range_across_methods_1e-10_m3_C": 5.77, "as_percent_of_their_mean_size": 92.0, "equal_times_give_the_opposite_sign_in": ["r²SCAN", "PBEsol", "LAK", "HSE06", "r²SCAN with spin–orbit coupling"]}, "by_band_in_r²SCAN_for_equal_paths": {"about": "The bands near the Fermi level, upwards in energy, but for those with next to no part. Two that a screw axis sticks together on a face of the zone count as one.", "bands": [{"percent_of_the_conductivity": 54.8, "part_of_the_mean_Hall_coefficient_1e-10_m3_C": 44.7}, {"percent_of_the_conductivity": 45.2, "part_of_the_mean_Hall_coefficient_1e-10_m3_C": -48.6}, {"percent_of_the_conductivity": 0.0, "part_of_the_mean_Hall_coefficient_1e-10_m3_C": -0.032}]}, "magnetoresistance": {"about": "The rise of the resistivity in a field, in % and to no finer than 0.001, for equal paths. It depends only on the field times the path. A mean is over fields and currents along x, y and z. These values have no lab check.", "transverse_mean": {"r²SCAN": {"100 T nm": 4.2, "1000 T nm": 120.0}, "PBEsol": {"100 T nm": 4.1, "1000 T nm": 110.0}, "LAK": {"100 T nm": 3.8, "1000 T nm": 110.0}, "HSE06": {"100 T nm": 3.7, "1000 T nm": 110.0}, "r²SCAN with spin–orbit coupling": {"100 T nm": 4.9, "1000 T nm": 140.0}}, "longitudinal_mean": {"r²SCAN": {"100 T nm": 1.1, "1000 T nm": 13.0}, "PBEsol": {"100 T nm": 1.2, "1000 T nm": 12.0}, "LAK": {"100 T nm": 1.1, "1000 T nm": 12.0}, "HSE06": {"100 T nm": 1.0, "1000 T nm": 13.0}, "r²SCAN with spin–orbit coupling": {"100 T nm": 1.1, "1000 T nm": 13.0}}, "in_r²SCAN_at_100_T_nm": {"field along x": {"current along x": 0.35, "current along y": 2.6, "current along z": 4.0}, "field along y": {"current along x": 2.9, "current along y": 0.93, "current along z": 6.1}, "field along z": {"current along x": 4.9, "current along y": 4.9, "current along z": 2.1}}}, "Fermi_surface": {"r²SCAN": {"rho_lambda_1e-16_ohm_m2": {"along a": 52.9, "along b": 86.5, "along c": 135.0, "mean": 79.2}, "mean_speed_1e5_m_s": 5.12, "ballistic_conductance_1e15_S_m2": {"(001)": 0.064, "(100)": 0.122, "(010)": 0.0871, "(110)": 0.117, "(101)": 0.118, "(011)": 0.0817, "(111)": 0.114}}, "PBEsol": {"rho_lambda_1e-16_ohm_m2": {"along a": 44.6, "along b": 69.8, "along c": 81.3, "mean": 61.2}, "mean_speed_1e5_m_s": 4.78, "ballistic_conductance_1e15_S_m2": {"(001)": 0.0959, "(100)": 0.148, "(010)": 0.111, "(110)": 0.143, "(101)": 0.146, "(011)": 0.109, "(111)": 0.141}}, "LAK": {"rho_lambda_1e-16_ohm_m2": {"along a": 48.9, "along b": 85.6, "along c": 129.0, "mean": 75.1}, "mean_speed_1e5_m_s": 5.26, "ballistic_conductance_1e15_S_m2": {"(001)": 0.0667, "(100)": 0.13, "(010)": 0.0891, "(110)": 0.125, "(101)": 0.126, "(011)": 0.0846, "(111)": 0.122}}, "HSE06": {"rho_lambda_1e-16_ohm_m2": {"along a": 51.0, "along b": 87.2, "along c": 142.0, "mean": 78.7}, "mean_speed_1e5_m_s": 5.69, "ballistic_conductance_1e15_S_m2": {"(001)": 0.0619, "(100)": 0.125, "(010)": 0.0869, "(110)": 0.12, "(101)": 0.121, "(011)": 0.0812, "(111)": 0.117}}, "r²SCAN with spin–orbit coupling": {"rho_lambda_1e-16_ohm_m2": {"along a": 54.3, "along b": 85.0, "along c": 143.0, "mean": 80.8}, "mean_speed_1e5_m_s": 4.75, "ballistic_conductance_1e15_S_m2": {"(001)": 0.0607, "(100)": 0.118, "(010)": 0.088, "(110)": 0.115, "(101)": 0.115, "(011)": 0.0813, "(111)": 0.112}}}, "at_0_K": {"Hall_coefficient_1e-10_m3_C": {"r²SCAN": {"equal_mean_free_paths": {"field along a": -27.1, "field along b": -11.3, "field along c": 35.0, "mean": -1.16}, "equal_relaxation_times": {"field along a": -23.0, "field along b": 28.0, "field along c": 70.2, "mean": 25.0}}, "PBEsol": {"equal_mean_free_paths": {"field along a": -55.2, "field along b": 3.1, "field along c": 22.9, "mean": -9.74}, "equal_relaxation_times": {"field along a": -26.5, "field along b": 19.2, "field along c": 51.6, "mean": 14.8}}, "LAK": {"equal_mean_free_paths": {"field along a": -31.2, "field along b": -19.9, "field along c": 39.0, "mean": -4.03}, "equal_relaxation_times": {"field along a": -19.5, "field along b": 16.6, "field along c": 75.6, "mean": 24.2}}, "HSE06": {"equal_mean_free_paths": {"field along a": -30.4, "field along b": -17.4, "field along c": 41.2, "mean": -2.18}, "equal_relaxation_times": {"field along a": -17.6, "field along b": 18.9, "field along c": 74.3, "mean": 25.2}}, "r²SCAN with spin–orbit coupling": {"equal_mean_free_paths": {"field along a": -29.9, "field along b": -12.8, "field along c": 38.3, "mean": -1.49}, "equal_relaxation_times": {"field along a": -30.8, "field along b": 1.1, "field along c": 74.5, "mean": 14.9}}}, "largest_change_of_a_component_with_finer_meshes_and_sheets_in_r²SCAN": {"equal_mean_free_paths": {"1e-10_m3_C": 0.16, "percent_of_the_largest_component": 0.4}, "equal_relaxation_times": {"1e-10_m3_C": 0.28, "percent_of_the_largest_component": 0.4}}}, "copper_calculated_likewise": {"Hall_coefficient_at_295_K_1e-10_m3_C": {"with_the_phonons'_scattering": {"r²SCAN": -0.399, "PBEsol": -0.389, "RPBE": -0.477}, "equal_mean_free_paths": {"r²SCAN": -0.357, "PBEsol": -0.358, "LAK": -0.35, "HSE06": -0.375}, "equal_relaxation_times": {"r²SCAN": -0.452, "PBEsol": -0.453, "LAK": -0.444, "HSE06": -0.472}}, "transverse_magnetoresistance_at_100_T_nm_percent": {"r²SCAN": 0.027, "PBEsol": 0.027, "LAK": 0.027, "HSE06": 0.028}}, "structure_in_r²SCAN": {"conventional_cell": {"lengths_A": [5.1242, 11.8781, 16.6293], "angles_deg": [90.0, 90.0, 90.0]}, "primitive_vectors_A": [[2.5621, -5.9391, 0.0], [2.5621, 5.9391, 0.0], [0.0, 0.0, 16.6293]], "fractional_sites": [["Sr", 0.8631, 0.1369, 0.25], ["Sr", 0.1369, 0.8631, 0.75], ["Sr", 0.5927, 0.4073, 0.1079], ["Sr", 0.4073, 0.5927, 0.6079], ["Sr", 0.5927, 0.4073, 0.3921], ["Sr", 0.4073, 0.5927, 0.8921], ["In", 0.8852, 0.1148, 0.0348], ["In", 0.1148, 0.8852, 0.5348], ["In", 0.8852, 0.1148, 0.4652], ["In", 0.1148, 0.8852, 0.9652], ["In", 0.706, 0.294, 0.5968], ["In", 0.294, 0.706, 0.0968], ["In", 0.706, 0.294, 0.9032], ["In", 0.294, 0.706, 0.4032], ["Pb", 0.1557, 0.8443, 0.25], ["Pb", 0.8443, 0.1557, 0.75]]}, "notes_on_the_results": {"doubts": ["The mean Hall coefficient's sign depends on the scattering: r²SCAN's for equal paths is the opposite of that for equal times, and so may be wrong.", "In r²SCAN its bands' parts of the mean Hall coefficient for equal paths nearly cancel, so unequal scattering could change even its sign.", "In r²SCAN its ρλ differs 2.6-fold between directions, so a polycrystal's Hall coefficient can lie far from this mean."]}, "run_times": ["r²SCAN relaxation of the crystal, with a search for lower electronic states, in our DFT code (16 atoms): 261 s on 32 vCPUs (AMD EPYC).", "r²SCAN Fermi sheets at 295 K, with their orbits in a magnetic field, in our DFT code (16 atoms): 400 s on 16 vCPUs (Intel Xeon).", "r²SCAN Fermi sheets at 0 K, with their orbits in a magnetic field, in our DFT code, 2 runs (16 atoms): 100 to 112 s each on 16 vCPUs (AMD EPYC, Intel Xeon).", "PBEsol Fermi sheets at 295 K, with their orbits in a magnetic field, in our DFT code (16 atoms): 187 s on 16 vCPUs (AMD EPYC).", "PBEsol Fermi sheets at 0 K, with their orbits in a magnetic field, in our DFT code (16 atoms): 61 s on 16 vCPUs (Intel Xeon).", "LAK Fermi sheets at 295 K, with their orbits in a magnetic field, in our DFT code (16 atoms): 431 s on 16 vCPUs (AMD EPYC 9755).", "LAK Fermi sheets at 0 K, with their orbits in a magnetic field, in our DFT code (16 atoms): 75 s on 16 vCPUs (AMD EPYC).", "HSE06 Fermi sheets at 295 K, with their orbits in a magnetic field, in our DFT code (16 atoms): 284 s on 16 vCPUs (AMD EPYC).", "HSE06 Fermi sheets at 0 K, with their orbits in a magnetic field, in our DFT code (16 atoms): 263 s on 16 vCPUs (Intel Xeon).", "r²SCAN with spin–orbit coupling Fermi sheets at 295 K, with their orbits in a magnetic field, in our DFT code, in which at least one calculation stopped for want of memory: 1,140 s on 16 vCPUs (Intel Xeon).", "r²SCAN with spin–orbit coupling Fermi sheets at 295 K, with their orbits in a magnetic field, in our DFT code (16 atoms): 123 s on 16 vCPUs (AMD EPYC).", "r²SCAN with spin–orbit coupling Fermi sheets at 0 K, with their orbits in a magnetic field, in our DFT code (16 atoms): 210 s on 16 vCPUs (AMD EPYC).", "r²SCAN with spin–orbit coupling Fermi sheets at 295 K, for the sum over their triangles, in our DFT code (16 atoms): 225 s on 16 vCPUs (AMD EPYC)."]}